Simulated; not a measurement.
{"formula": "RbK2TbV2O8", "space_group": "P-3m1", "property": "surface energy and band edges", "of": {"face": "(0 1 -1 1)", "termination": "half a plane of Rb, with KO at 0.11 Å beneath it as cut"}, "method": {"name": "r²SCAN on a slab, with HSE06 for the band edges that are marked so", "program": "our DFT code", "known_error": "In our tests on ten faces, ionisation energies were on average 0.4 eV off in HSE06 and 0.8 in r²SCAN, and up to 1.1 and 1.7 too low (MgO), and seven faces' affinities 0.3 and 0.4 eV off on average, and up to 0.9 and 1.2; the surface energy is untested."}, "notes": ["The cut leaves half of one plane on each side, and a face that ends in a whole plane can have very different values.", "The cut breaks 18.2 K–O (2.98 to 3.22 Å), 10.9 Rb–O (3.07 to 3.44 Å) and 3.6 Tb–O (2.26 Å) bonds per nm², for the two new faces together.", "The band edges leave out the 4f levels of Tb, which may really lie in the gap and set the ionisation energy or the affinity.", "The slab is bare and stoichiometric. A learned potential (PET-OMat) chose its cut and starting positions, from which r²SCAN relaxed it, with its middle held. A reconstruction may have been missed.", "The remaining notes are on the crystal's structure and ground state.", "Tb is calculated as trivalent, with its 4f electrons held in the core, so their moment and levels are left out. Its PAW file is pslibrary's, regenerated with an added f projector that was set by agreement with VASP.", "Tb's filled 4f level can really lie above the anions' bands, and narrow the gap greatly.", "The gap in r²SCAN is usually too narrow, unless a real 4f level lies inside it."], "caution": "Some of these results are doubtful; see the notes after them.", "values": {"surface_energy_J_per_m2": 0.5, "ionisation_energy_eV": 5.23, "electron_affinity_eV": 1.42, "ionisation_energy_hse06_eV": 5.96, "electron_affinity_hse06_eV": 0.98, "gap_at_face_eV": 3.8, "tensile_surface_stress_averaged_over_directions_N_per_m": 0.7, "outer_atoms_move_out_from_slab_middle_A": {"Rb": -0.51}}, "structure": {"cell": {"a": 5.954, "c": 7.637}, "sites": [["Rb", "1a", 0, 0, 0], ["K", "2d", "1/3", "2/3", 0.3112], ["Tb", "1b", 0, 0, 0.5], ["V", "2d", "1/3", "2/3", 0.7561], ["O", "2d", "1/3", "2/3", 0.9719], ["O", "6i", 0.176, 0.824, 0.6759]], "relaxed_in": "r²SCAN", "starting_structure": "a measured one from the Crystallography Open Database", "slab": {"atoms": 140, "thickness_A": 21.4, "surface_cell": {"a": 9.68, "b": 11.91, "gamma": 72.1}}}, "ground_state": {"method": "r²SCAN", "program": "our DFT code", "energy_above_hull_meV_per_atom": 0, "magnetic_order_without_4f_moments": "none"}, "notes_on_the_results": {"notes": ["Relaxing moves O atoms by up to 2.6 Å, so the values are of a face that has rearranged, and may no longer end as it was cut.", "The surface energy isn't converged with thickness: a thinner slab gives 0.59 J/m².", "The gap at the face isn't converged with thickness: a thinner slab's is at most 3.08 eV.", "The surface stress isn't converged with thickness: a thinner slab gives 0.1 N/m."]}, "run_times": {"this_property": ["The learned potential PET-OMat, first guess at the structure, which DFT may not use (14 atoms): 9 s on 4 vCPUs (Intel Xeon).", "The learned potential PET-OMat, screening and relaxations of candidate slabs, 3 runs (at most 128 atoms): from 2.3 min (1 face) to 10 min (12 faces) on 16 vCPUs, summing to 17 min.", "Our DFT code, r²SCAN relaxation in a fixed cell, 6 runs (cell with vacuum): from 22 s (56 atoms, 6 k-points, 5 steps) to 5.3 min (140 atoms, 4 k-points, 20 steps) on 16 vCPUs, summing to 10 min.", "Our DFT code, r²SCAN single point, 5 runs: from 7 s (14 atoms, 64 k-points) to 83 s (56 atoms, 8 k-points, cell with vacuum) on 4 vCPUs (Intel Xeon), summing to 3.7 min.", "Our DFT code, r²SCAN single point, 7 runs (cell with vacuum): from 21 s (84 atoms, 4 k-points) to 1.7 min (140 atoms, 6 k-points) on 16 vCPUs, summing to 6.1 min.", "Our DFT code, r²SCAN single point with band energies, 3 runs (cell with vacuum): from 78 s (84 atoms, 8 k-points, bands at 18 k-points) to 5.9 min (140 atoms, 6 k-points, bands at 14 k-points) on 16 vCPUs (Intel Xeon), summing to 8.9 min.", "Our DFT code, r²SCAN single point with band energies (14 atoms, 36 k-points, bands at 1 k-point): 10 s on 4 vCPUs (Intel Xeon).", "Our DFT code, HSE06 single point with band energies (14 atoms, 36 k-points, bands at 2 k-points): 42 s on 16 vCPUs (Intel Xeon).", "Our DFT code, HSE06 single point, 2 runs (56 atoms, cell with vacuum): 38 min (6 k-points) and 50 min (3 k-points) on 16 vCPUs (Intel Xeon).", "Our DFT code, HSE06 single point (84 atoms, 4 k-points, cell with vacuum): 91 min on 32 vCPUs (AMD EPYC).", "Together these used 84 vCPU-hours.", "These runs were for 3 cuts of its faces together."]}}